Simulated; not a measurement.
{"formula": "CeVO3", "space_group": "P2_1/c", "property": "relaxed structure and formation energy", "method": {"name": "r²SCAN+U (U = 1 eV on Ce and 1 eV on V)", "program": "dft", "known_error": "On oxides and halides of Ce and uranium in our tests, it missed measured formation enthalpies by 0.04 eV per atom on average."}, "notes": ["The hull is built from a list of measured and predicted phases of these elements, in the same method. Most of those were relaxed by a learned potential and then loosely by DFT, which in a few left the potential's cell as it was.", "The energies of the metals with a U, and of O₂, F₂ and Cl₂, each have a shift that is fitted to measured formation enthalpies.", "A label such as V1 counts that element's sites, in the structure's order.", "The formation energy is relative to Ce's fitted energy, V's fitted energy and O₂'s fitted energy.", "In our tests on oxides, the gap in r²SCAN with a U missed measured ones by 0.5 eV on average, and was about as often too wide as too narrow.", "r²SCAN+U can choose the wrong magnetic order, or give one to a crystal that really has none.", "With a U, an order of the d orbitals can distort a crystal far more than it really does."], "caution": "Some of these results are doubtful; see the notes after them.", "values": {"formation_energy_eV_per_atom": -3.253, "energy_above_hull_meV_per_atom": 0, "band_gap_eV": 0.75, "gap_is_direct": false, "least_direct_gap_eV": 0.8, "density_g_per_cm3": 6.6, "volume_Å3_per_atom": 12.02, "magnetic_order": "ferrimagnetic", "kind_of_order_is_decided_in_this_method": false, "net_moment_μB_per_formula_unit": 1.0, "dimensions_of_bonding": 3, "is_polar": false, "nearest_neighbours_Å": {"V–O": 1.98, "Ce–O": 2.39}, "neighbours": {"Ce": "8 O at 2.39 to 2.72 Å [2 more O at 3.15 to 3.20 Å]", "V1": "6 O (2 at 1.98, 2 at 1.99 and 2 at 2.07 Å) [VO₆ octahedron]", "V2": "6 O (2 at 1.98, 2 at 1.99 and 2 at 2.07 Å) [VO₆ octahedron]", "O1": "2 V at 1.99 and 2.07 Å (153° apart) and 3 Ce (1 at 2.39, 1 at 2.65 and 1 at 2.72 Å)", "O2": "2 V at 1.98 Å (154° apart) and 2 Ce at 2.40 and 2.54 Å", "O3": "2 V at 1.99 and 2.07 Å (153° apart) and 3 Ce (1 at 2.39, 1 at 2.65 and 1 at 2.72 Å)"}, "shortest_distances_of_other_pairs_Å": {"Ce–V": 3.23, "V–V": 3.85, "Ce–Ce": 3.87}, "lowest_mixture_of_other_formulas": [{"formula": "Ce7O12", "space_group": "R-3", "share_of_atoms": 0.543, "formation_energy_eV_per_atom": -3.819, "structure_is_from": "the Materials Project"}, {"formula": "V3O4", "space_group": "I4_1md", "share_of_atoms": 0.3, "formation_energy_eV_per_atom": -2.413, "structure_is_by_analogy": true}, {"formula": "V5O6", "space_group": "P-1", "share_of_atoms": 0.157, "formation_energy_eV_per_atom": -2.315, "structure_is_from": "our own calculations"}], "energy_above_that_mixture_meV_per_atom": -92}, "measured": ["Measured at an unlisted temperature, in space group Pnma: a = 5.538 Å, b = 7.786 Å and c = 5.504 Å (Physical Review B 68, 144429, 2003; COD 1532961). The relaxed volume is 1.3% larger. The relaxed crystal is less symmetric than the measured one: its cell's shape differs by strains of up to 1.7%, and its atoms are displaced by up to 0.06 Å.", "The measured magnetic order of its V atoms is antiferromagnetic, in a C-type pattern (quoted by Reul et al., arXiv:1205.5048, 2012).", "A real order can be non-collinear, or repeat over a longer distance than any of the few arrangements that are calculated.", "Measured on CeVO3 (perovskite, Pnma): density 6.69 g/cm³ (from unit-cell volume).", "Measured on CeVO3 (Pm-3m): volume 11.86 Å³/atom (diffraction)."], "structure": {"cell": {"a": 7.709, "b": 5.515, "c": 5.655, "beta": 90.19}, "sites": [["Ce", "4e", 0.2501, 0.0102, 0.459], ["V", "2a", 0, 0, 0], ["V", "2b", 0.5, 0, 0], ["O", "4e", 0.0419, 0.2108, 0.7023], ["O", "4e", 0.25, 0.5784, 0.5181], ["O", "4e", 0.4574, 0.2016, 0.7134]], "relaxed_in": "r²SCAN+U (U = 1 eV on Ce and 1 eV on V)", "before_relaxation": {"source": "a measured one from the Crystallography Open Database", "space_group": "Pnma", "cell": {"a": 5.538, "b": 7.786, "c": 5.504}, "sites": [["Ce", "4c", 0.0374, 0.25, 0.4907], ["V", "4a", 0, 0, 0], ["O", "4c", 0.4844, 0.25, 0.5772], ["O", "8d", 0.2114, 0.5412, 0.7117]]}}, "notes_on_the_results": {"notes": ["One compound that might be among its lowest competing phases, Ce₁₆O₂₇ (from the Materials Project, space group P1, with 86 atoms in its primitive cell), went uncalculated, so the energy above the hull may be too low.", "DFT reaches this structure both by itself and after a learned potential has taken the relaxation's first steps. No distortion of lower symmetry was looked for, except any that an order of spins or orbitals brings, so the crystal may be unstable against one.", "The crystal's structure is within 0.1 Å of space group Pnma.", "The crystal's relaxation began in space group Pnma with 20 atoms in the primitive cell, and didn't keep that symmetry.", "Through its 8 O, Ce shares faces with 2 V, edges with 4 Ce and 4 V, and corners with 6 Ce and 2 V. Through its 6 O, each V shares faces with 2 Ce, edges with 4 Ce, and corners with 2 Ce and 6 V (V–O–V 153 to 154°).", "Learned potentials relaxed some other structures of this formula and put them higher, and DFT didn't calculate them, so one may still be lower.", "The magnetic order is undecided, since the lowest states are too close to rank with confidence.", "The gap depends on the order: in r²SCAN+U and on the same k-points, another state, with opposed spins and no net moment, has a gap that is 0.10 eV wider.", "Occupations of the f and d shells' natural orbitals, out of 1 for each spin, with U = 1 eV on Ce and 1 eV on V: Ce, majority 0.99, 0.04, 0.03, 0.02, 0.01 × 3 and minority 0.03, 0.02 × 2, 0.01 × 4; V2, majority 0.97, 0.95, 0.28, 0.22, 0.17 and minority 0.23, 0.20, 0.12, 0.09, 0.08; V1, majority 0.97, 0.95, 0.28, 0.21, 0.18 and minority 0.23, 0.20, 0.12, 0.09, 0.08.", "The electrons with a U may settle in several states, and this is the lowest that a search found in this cell. The orbitals with a U have less symmetry than the starting structure, and the atoms were free to follow. The moment on Ce is the spin alone, without the orbital moment, which opposes the spin and is usually larger.", "The band gap is indirect, from Γ to the zone-boundary point k = (0, 0.5, 0.5). Both edges of the gap belong to the majority spin. The least direct gap within one spin lies at Γ. Here k is in the reciprocal axes of the conventional cell."]}, "run_times": {"relaxation_and_ground_state": ["r²SCAN+U single point, 10 runs (20 atoms): from 38 s (24 k-points, spin-polarised, light settings) to 2.0 min (36 k-points, spin-polarised) on 4 vCPUs (AMD EPYC), summing to 14 min.", "r²SCAN+U single point, 112 runs (spin-polarised): from 20 s (20 atoms, 60 k-points, light settings) to 5.1 min (20 atoms, 36 k-points) on 16 vCPUs (AMD EPYC), summing to 98 min.", "r²SCAN+U search for the lowest filling of the orbitals, 6 runs (20 atoms, spin-polarised, light settings): from 63 s (12 k-points) to 8.8 min (18 k-points) on 4 vCPUs (AMD EPYC), summing to 26 min.", "r²SCAN+U relaxation, 16 runs (spin-polarised): from 41 s (20 atoms, 36 k-points, 2 steps) to 29 min (40 atoms, 36 k-points, 11 steps) on 16 vCPUs (AMD EPYC), summing to 2.6 h.", "r²SCAN+U relaxation, 2 runs (20 atoms, 160 k-points, spin-polarised): 9.2 min (2 steps) and 16 min (5 steps) on 32 vCPUs (AMD EPYC).", "r²SCAN+U single point, with its SCF unconverged, 2 runs (20 atoms, 36 k-points, spin-polarised): 3.5 to 3.7 min each on 4 vCPUs (AMD EPYC).", "r²SCAN+U relaxation, with its SCF unconverged, 2 runs (20 atoms, 160 k-points, spin-polarised): 4.3 to 9.1 min each on 16 vCPUs (AMD EPYC).", "r²SCAN+U single point with band energies, 3 runs (20 atoms, 160 k-points, spin-polarised): from 2.0 min (bands at 29 k-points) to 2.9 min (bands at 275 k-points) on 16 vCPUs (AMD EPYC), summing to 7.0 min.", "Together these used 90 vCPU-hours."]}}